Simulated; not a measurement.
{"formula": "MnPdTe4", "space_group": "P2/m", "property": "relaxed structure and formation energy", "method": {"name": "r²SCAN+rVV10", "program": "dft", "known_error": "On layered crystals in our tests, it missed measured formation enthalpies by 0.08 eV per atom and volumes by 1.9% on average. Its competing phases and elements may have used any of our builds. Put on one zero, their energies agreed within 0.13 meV per atom in nine of ten, but about one magnetic run in fifty ended in another state."}, "notes": ["A learned potential took the relaxation's first steps, and DFT finished it. No distortion of lower symmetry was looked for, except any that an order of spins or orbitals brings, so the crystal may be unstable against one.", "The values with spin–orbit coupling rest on a further run, with no atom moved and the spins started along c. All the others leave it out.", "The hull is built from a list of measured and predicted phases of these elements, in the same method. Most of those were relaxed by a learned potential and then loosely by DFT, which in a few left the potential's cell as it was.", "In our tests the cohesive energies of 22 transition metals missed by 0.4 eV per atom on average, and a compound carries its elements' errors in proportion.", "The states at the Fermi level are averaged over about 0.1 eV.", "A label such as Te1 counts that element's sites, in the structure's order.", "Our list of phases has no other structure of this formula, so none was compared.", "r²SCAN+rVV10 can give a metal moments that are too large, or that the real one lacks, and can choose the wrong order."], "values": {"formation_energy_eV_per_atom": -0.355, "energy_above_hull_meV_per_atom": 25, "cohesive_energy_eV_per_atom": 3.34, "band_gap_eV": 0.0, "states_at_fermi_level_per_eV_per_atom": 0.41, "unenhanced_sommerfeld_coefficient_mJ_per_K2_per_mol_of_atoms": 0.97, "density_g_per_cm3": 7.3, "volume_Å3_per_atom": 25.48, "magnetic_order": "ferromagnetic", "kind_of_order_is_decided_in_this_method": true, "net_moment_μB_per_formula_unit": 3.39, "formation_energy_with_spin_orbit_eV_per_atom": -0.353, "band_gap_with_spin_orbit_eV": 0.0, "states_at_fermi_level_with_spin_orbit_per_eV_per_atom": 0.44, "dimensions_of_bonding": 2, "is_polar": false, "nearest_neighbours_Å": {"Pd–Te": 2.7, "Mn–Te": 2.72}, "neighbours": {"Mn": "6 Te (2 at 2.72 and 4 at 2.74 Å) [MnTe₆ octahedron, angles 85 to 95°]", "Pd": "6 Te (4 at 2.70 and 2 at 2.74 Å) [PdTe₆ octahedron, angles 84 to 96°]", "Te1": "2 Pd at 2.70 Å and 1 Mn at 2.72 Å", "Te2": "1 Pd at 2.74 Å and 2 Mn at 2.74 Å"}, "shortest_distances_of_other_pairs_Å": {"Mn–Pd": 4.0}, "lowest_mixture_of_other_formulas": [{"formula": "PdTe2", "space_group": "P-3m1", "share_of_atoms": 0.5, "formation_energy_eV_per_atom": -0.349, "structure_is_from": "the Materials Project"}, {"formula": "MnTe2", "space_group": "P-3m1", "share_of_atoms": 0.5, "formation_energy_eV_per_atom": -0.41, "structure_is_by_analogy": true}], "energy_above_that_mixture_meV_per_atom": 25}, "structure": {"cell": {"a": 5.507, "b": 4.013, "c": 6.917, "beta": 89.98}, "sites": [["Mn", "1a", 0, 0, 0], ["Pd", "1f", 0, 0.5, 0.5], ["Te", "2m", 0.2545, 0, 0.3368], ["Te", "2n", 0.266, 0.5, 0.834]], "relaxed_in": "r²SCAN+rVV10", "before_relaxation": {"source": "a calculated one from the Alexandria database", "space_group": "P2/m", "cell": {"a": 5.575, "b": 3.998, "c": 6.945, "beta": 90.49}, "sites": [["Mn", "1a", 0, 0, 0], ["Pd", "1f", 0, 0.5, 0.5], ["Te", "2m", 0.2498, 0, 0.3266], ["Te", "2n", 0.2585, 0.5, 0.8399]]}}, "notes_on_the_results": {"notes": ["Through its 6 Te, Mn shares edges with 2 Mn and 4 Pd. Through its 6 Te, Pd shares edges with 4 Mn and 2 Pd.", "The strongest bonds, judged by their lengths, form layers, and the shortest contact between those is Te–Te at 3.45 Å.", "The formation energy is relative to antiferromagnetic δ-Mn (lower in r²SCAN+rVV10 than its usual form), fcc Pd (ferromagnetic in r²SCAN+rVV10, unlike the real metal; the moments lower that metal by about 10 meV per Pd atom) and trigonal Te.", "The MnTe₂ in the mixture lies 5 meV per atom below a measured form, which is in space group Pa-3 (COD 1011352)."]}, "run_times": {"relaxation_and_ground_state": ["The learned potential PET-OMat, first guess at the structure, which DFT may not use (6 atoms): 7 s on 4 vCPUs (Intel Xeon).", "r²SCAN+rVV10 single point, 4 runs (6 atoms, spin-polarised): from 10 s (72 k-points) to 21 s (200 k-points, light settings) on 4 vCPUs (AMD EPYC), summing to 67 s.", "r²SCAN+rVV10 single point, 11 runs (spin-polarised, light settings): from 4 s (6 atoms, 240 k-points) to 21 s (24 atoms, 50 k-points) on 16 vCPUs (AMD EPYC), summing to 1.9 min.", "r²SCAN+rVV10 relaxation, 8 runs (spin-polarised): from 26 s (6 atoms, 240 k-points, 8 steps) to 94 s (24 atoms, 144 k-points, 4 steps) on 16 vCPUs (AMD EPYC), summing to 5.8 min.", "r²SCAN+rVV10 single point with band energies (6 atoms, 576 k-points, bands at 393 k-points, spin-polarised): 24 s on 16 vCPUs (AMD EPYC).", "r²SCAN+rVV10 single point with density of states (6 atoms, 144 k-points, 1,152-point k-mesh for the density of states, spin-polarised): 16 s on 16 vCPUs (AMD EPYC).", "r²SCAN+rVV10+SOC single point with density of states (6 atoms, 144 k-points, 1,152-point k-mesh for the density of states): 40 s on 16 vCPUs (AMD EPYC).", "Together these used 2.5 vCPU-hours."]}}